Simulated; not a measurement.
{"title": "Diffusion of Cd through TiB₂, by Ti vacancies", "series": ["Cd in conducting borides, oxides and phosphides, on a metal's site", "Guests in TiB₂, on the Ti site"], "method": "Plane-wave PAW DFT in our DFT code, in a neutral periodic cell of the ideal crystal, of fixed size, at 0 K, with no zero-point energy or spin–orbit coupling. The learned potential PET-OMat-S 1.0 proposed starting structures, and gives none of the values. r²SCAN relaxed them with quicker settings: a 2×2×2 k-mesh, a smearing of 0.2 eV, coarser grids, larger cores for a host's late metals, and plane waves that fade out around 390 eV. r²SCAN's energies are single points at those structures, on a 6×6×5 mesh (interpolated from a coarser one) with that cutoff at 390 eV and a search for lower electronic and magnetic states, and are extrapolated from a smearing of 0.1 eV to none. PBEsol, RPBE and optB86b-vdW gave single points on the coarse mesh, with spin only where r²SCAN has moments and with those structures stretched to each one's own lattice, and take r²SCAN's correction for the mesh.", "search": "The potential found 8 forms and tried 58 paths between them. r²SCAN then made 15 relaxations, screened the saddles that could matter by single points, and made 9 climbing-image elastic bands, from bent starts. No saddle's vibrations were calculated. The search allows one vacancy, within 5.5 Å of the guest, and at most one host atom on a wrong site, so it leaves out clusters of vacancies. This is diffusion through the perfect lattice, while in a real film grain boundaries are often much faster.", "definitions": "The migration barrier is the highest saddle of the lowest path found on which the guest can travel without end, over the defect's lowest form. The pair has to travel as a whole, so the vacancy must also get round the guest, or leave it and come back. A binding energy is positive where the two attract. The activation energies are the highest saddle over the lone guest on its site, with and without the cost of making the vacancy, and hold at low temperature while few guests are paired. But where a vacancy costs less than the binding energy, most guests on these sites are paired in equilibrium, so the one with equilibrium vacancies counts from the pair, and equals the migration barrier. Clusters aren't allowed for. A guest that prefers another sort of site has to pay that difference too. A removed host atom goes to a reservoir at either of two limits. Each is where the host meets that pure element (hexagonal close-packed Ti; α-rhombohedral B) or, if that comes first, where the other element's vacancies cost nothing. Each method has its own limits, which are named as in r²SCAN. These are outer bounds, which ignore antisites, the host's other compounds and any that the guest would form. A relaxation volume is by how much the defect would swell the crystal at a fixed shape (which the bulk modulus also assumes), and directions are on the conventional cell's three axes.", "known_errors": "Against measurements, the main method's activation energies with equilibrium vacancies, taken at a pure element's chemical potential or midway between the two and not at these records' narrower limits, were 51% off on average (2.25 eV, and at worst 101% too high, for Mo in MoSi₂) for 10 cases in TiC, ZrC, NbC, NiAl, MoSi₂, TiSi₂, CoSi₂ and TiN, and 9 were too high. That misses our mark for the values. The other functionals erred alike. The cell's size and the search's limits explain a part. The rest, which wasn't tested, is probably that real samples are off stoichiometry, and diffuse by clusters of defects or along boundaries. So diffusion in a real film may be many decades faster. The barrier wasn't checked apart from the other terms. In tests, a final mesh 1.6 times as dense moved 9 barriers by 0.01 eV on average (0.4% of their size, and 0.03 eV at most), and 21 vacancies' formation energies by 0.03 eV on average (1.4% of their size, and 0.13 eV at most). Cells of twice the size moved 14 barriers by 0.09 eV on average (3.0% of their size, and 0.39 eV at most), and 12 vacancies' formation energies by 0.07 eV on average (2.3% of their size, and 0.29 eV at most). VASP in our DFT code's place moved 7 barriers by 0.01 eV on average (0.3% of their size, and 0.02 eV at most), and 4 vacancies' formation energies by 0.01 eV on average (0.3% of their size, and 0.02 eV at most). The search can miss a lower path or form. Of 53 routes that a test searched again, twice as hard and with other potentials, 4 ended with a saddle or a resting form over 0.1 eV lower, and 2 with one that much higher, by up to 23% of the barrier. Binding energies are less sure in proportion. The denser mesh moved 7 of them by 0.03 eV on average (9% of their size, and 0.06 eV at most), and the larger cells moved 10 by 0.04 eV (10%, and 0.14 eV at most).", "doubts": ["Some of these results are doubtful; see the notes after them."], "host": {"name": "TiB₂", "structure": "AlB₂ type", "space_group": "P6/mmm (191)", "r²SCAN lattice constants, Å": [3.025, 3.025, 3.222], "r²SCAN bulk modulus, GPa": 263, "supercell": "192 sites, at least 12.1 Å from their images", "formation energy, eV per atom": {"r²SCAN": -1.12, "PBEsol": -1.13, "RPBE": -1.04, "optB86b-vdW": -1.1}, "r²SCAN mean Bader charges, e": {"Ti": 1.54, "B": -0.77}, "r²SCAN chemical potentials, in eV from the pure elements'": {"Ti-rich": {"Ti": 0.0, "B": -1.68}, "B-rich": {"Ti": -3.36, "B": 0.0}}}, "values": {"migration barrier, eV": {"r²SCAN": 5.44, "PBEsol": 5.56, "RPBE": 5.2, "optB86b-vdW": 5.36}, "vacancy's formation energy, eV": {"against pure Ti": {"r²SCAN": 5.19, "PBEsol": 5.6, "RPBE": 4.92, "optB86b-vdW": 5.27}, "Ti-rich": {"r²SCAN": 5.19, "PBEsol": 5.6, "RPBE": 4.92, "optB86b-vdW": 5.27}, "B-rich": {"r²SCAN": 1.82, "PBEsol": 2.21, "RPBE": 1.81, "optB86b-vdW": 1.98}}, "activation energy with equilibrium vacancies, eV": {"Ti-rich": {"r²SCAN": 10.57, "PBEsol": 11.06, "RPBE": 10.03, "optB86b-vdW": 10.55}, "B-rich": {"r²SCAN": 7.21, "PBEsol": 7.67, "RPBE": 6.92, "optB86b-vdW": 7.26}}, "binding energy of the lowest pair, eV": {"r²SCAN": 0.06, "PBEsol": 0.1, "RPBE": 0.09, "optB86b-vdW": 0.09}, "activation energy at a fixed concentration of vacancies, eV": {"r²SCAN": 5.38, "PBEsol": 5.46, "RPBE": 5.11, "optB86b-vdW": 5.28}, "r²SCAN binding energy of a pair 5.24 Å apart, partly with the quicker settings, eV": -0.23, "the path's highest hop that moves the guest": {"in which": "the guest moves 2.65 Å", "its top over the lowest pair, eV": {"r²SCAN": 1.07, "PBEsol": 1.18, "RPBE": 1.07, "optB86b-vdW": 1.1}}, "directions": "That barrier is for travel within the (0 0 1) plane or any equivalent. A vacancy that goes further than 5.5 Å from the guest wasn't tried, and might open more directions at that barrier.", "migration barrier in all three dimensions (an upper bound), eV": {"r²SCAN": 8.76, "PBEsol": 8.86, "RPBE": 8.32, "optB86b-vdW": 8.64}, "agreement": "r²SCAN, PBEsol, RPBE and optB86b-vdW put the migration barrier from 5.20 to 5.56 eV, a spread of 7% of r²SCAN's value."}, "rates": {"about": "Each is log₁₀ of a rate in s⁻¹, as ν exp(−E/kT) with that functional's energy. ν is 7.8 THz, the frequency in a sine-shaped well of the limiting hop's r²SCAN height, length and mass. That leaves out the entropy and the number of equivalent hops, which can add two or more decades, and an error of 0.1 eV is 0.75 decades at 400 °C.", "one pair's passages over the highest saddle": {"100 °C": {"r²SCAN": -60.6, "PBEsol": -62.2, "RPBE": -57.4, "optB86b-vdW": -59.5}, "400 °C": {"r²SCAN": -27.8, "PBEsol": -28.7, "RPBE": -26.0, "optB86b-vdW": -27.3}, "800 °C": {"r²SCAN": -12.6, "PBEsol": -13.2, "RPBE": -11.5, "optB86b-vdW": -12.3}}}, "the lowest form, in r²SCAN": {"form": "The guest is on a site of Ti, 0.19 Å from its centre. Empty site: Ti (2.8 Å from the guest).", "guest's nearest atoms' distances, Å": {"B": [2.37, 2.37, 2.37, 2.37, 2.45, 2.45, 2.45, 2.45, 2.55, 2.55, 2.55, 2.55], "Ti": [2.94, 2.94]}, "guest's Bader charge, e": 0.76, "guest's Bader volume, Å³": 12.4, "guest's moment, μB": 0.0, "relaxation volume, Å³": 5.1, "atoms around the guest (x y z from it, Å)": "B 1.35 0.88 1.73; B 1.35 0.88 -1.73; B 1.35 -0.89 1.73; B 1.35 -0.89 -1.73; B -0.18 1.76 1.69; B -0.18 1.76 -1.69; B -0.18 -1.76 -1.69; B -0.18 -1.76 1.69; B -1.71 -0.88 -1.67; B -1.71 -0.88 1.68; B -1.71 0.88 1.68; B -1.71 0.88 -1.68; Ti 1.33 2.62 0.00; Ti 1.33 -2.62 0.00; Ti -1.69 2.61 0.00; Ti -1.69 -2.61 0.00; Ti -3.19 0.00 0.00; Ti -0.19 0.00 -3.28; Ti -0.19 0.00 3.28"}, "the highest saddle, in r²SCAN": {"on a hop in which": "an atom of Ti moves 3.02 Å", "that atom's nearest atoms' distances, Å": {"B": [2.07, 2.08, 2.13, 2.14], "Cd": [2.62]}, "guest's nearest atoms' distances, Å": {"B": [2.35, 2.35, 2.39, 2.39, 2.39, 2.39, 2.51, 2.51, 2.51, 2.51, 2.77, 2.77], "Ti": [2.62, 2.87, 2.87, 3.0, 3.0]}, "guest's Bader charge, e": 0.59, "guest's Bader volume, Å³": 12.4, "guest's moment, μB": 0.0, "relaxation volume, Å³": 10.6, "atoms around the guest (x y z from it, Å)": "B -1.38 0.80 -1.73; B -1.38 0.80 1.73; B 0.18 1.66 -1.71; B -1.35 -0.98 -1.71; B -1.35 -0.98 1.71; B 0.17 1.66 1.71; B 0.21 -1.85 -1.69; B 1.71 0.74 -1.69; B 0.21 -1.85 1.69; B 1.71 0.74 1.69; Ti 2.27 -1.31 0.00; B 1.69 -0.98 -1.96; B 1.69 -0.97 1.96; Ti -2.87 -0.10 0.00; Ti -1.35 2.53 0.00; Ti -1.30 -2.70 0.00; Ti 1.69 2.48 0.00; Ti 0.15 -0.09 -3.31; Ti 0.15 -0.09 3.32"}, "path": {"about": "Energies here are r²SCAN's with the quicker settings, over form A, which is the lowest with the final ones. These hops can be repeated without end, and each round advances the guest by 1.51 Å along [0 1 0] on average.", "forms": {"A": {"energy, eV": 0.0, "form": "The guest is on a site of Ti, 0.19 Å from its centre. Empty site: Ti (2.8 Å from the guest)."}}, "hops": [{"from": "A", "to": "A", "in which": "an atom of Ti moves 3.02 Å", "top, eV": 5.46}, {"from": "A", "to": "A", "in which": "the guest moves 2.65 Å", "top, eV": 1.07}]}, "notes_on_the_results": {"doubts": ["In r²SCAN the guest and a vacancy on the Ti sites still repel by 0.23 eV when 5.24 Å apart. If that comes from the cell's size, that site's solution, binding and activation energies are off by up to as much."]}, "run_times": ["r²SCAN relaxation of the perfect supercell, in our DFT code (192 atoms): 76 s on 16 vCPUs (AMD EPYC).", "r²SCAN single points at the full cutoff, on the fine mesh with a search for lower electronic states, and on the coarse mesh, in our DFT code, 2 runs (191 to 192 atoms): 804 to 831 s each on 16 vCPUs (AMD EPYC, Intel Xeon).", "single points in PBEsol, RPBE, optB86b-vdW, in our DFT code, 2 runs (191 to 192 atoms): 163 to 170 s each on 8 vCPUs (AMD EPYC).", "relaxations of a reference crystal or molecule in each functional, in our DFT code, 8 runs (2 to 36 atoms): 6 to 49 s each on 8 vCPUs (AMD EPYC, AMD EPYC 9755, Intel Xeon 6975P-C).", "a search for forms and paths with the learned potential PET-OMat-S 1.0, which only proposes structures (191 atoms): 1,059 s on 8 vCPUs (AMD EPYC).", "a stretch of the search for the lowest path, which is many r²SCAN relaxations and elastic bands, in our DFT code (191 atoms): 369 s on one H100.", "r²SCAN single points at the full cutoff, on the fine mesh with a search for lower electronic states, and on the coarse mesh, in our DFT code, 6 runs (191 to 192 atoms): 30 to 42 s each on one H100.", "single points in PBEsol, RPBE, optB86b-vdW, in our DFT code, 2 runs (191 to 192 atoms): 11 to 31 s each on one H100.", "a search for single sites' forms with the learned potential PET-OMat-S 1.0, which only proposes structures, 2 runs (191 to 192 atoms): 67 to 612 s each on 4 vCPUs (AMD EPYC, Intel Xeon).", "r²SCAN relaxations of one site, in our DFT code, 2 runs (191 to 192 atoms): 74 to 317 s each on 8 vCPUs (AMD EPYC, AMD EPYC 9755)."]}